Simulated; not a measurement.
{"formula": "Rb4Cd3SnCl12", "space_group": "Im-3m", "property": "electric field gradients and quadrupole couplings", "method": {"name": "r²SCAN+rVV10", "program": "dft", "known_error": "In our tests on 74 crystals, 83 quadrupole couplings of various elements lay typically 10% from the measured ones, and within 25% four times in five, though small ones can be far off."}, "notes": ["The gradients are for atoms at rest. Vzz is the tensor's principal value of largest size. A coupling is the size of eQVzz/h, for the isotope's tabulated quadrupole moment Q (Stone, IAEA, INDC(NDS)-0833, 2021). A site's number counts its element's sites in the structure's order.", "Spin–orbit coupling is left out, which can move the gradients at and beside Sn. In our tests it moved some heavy elements' by next to nothing, and Bi's in Bi₂Se₃ by over half.", "The remaining notes are on the crystal's structure and ground state.", "The gap of a halide in r²SCAN+rVV10 is typically 25 to 35% too narrow, by our tests."], "values": {"sites": {"Rb": {"Vzz_1e21_V_per_m2": 0.77, "asymmetry": 0.0, "isotope": "87Rb", "quadrupole_coupling_size_MHz": 2.5, "highest_NQR_line_MHz": 1.25}, "Cd": {"Vzz_1e21_V_per_m2": -3.16, "asymmetry": 0.0}, "Sn": {"Vzz_1e21_V_per_m2": 0.0}, "Cl1": {"Vzz_1e21_V_per_m2": 11.3, "asymmetry": 0.0, "Vzz_axis": "along ⟨100⟩ (towards a neighbouring Cd)", "isotope": "35Cl", "quadrupole_coupling_size_MHz": 22.4, "highest_NQR_line_MHz": 11.2}, "Cl2": {"Vzz_1e21_V_per_m2": 11.2, "asymmetry": 0.0, "Vzz_axis": "along ⟨100⟩ (along its bonds to Cd and Sn)", "isotope": "35Cl", "quadrupole_coupling_size_MHz": 22.1, "highest_NQR_line_MHz": 11.0}}}, "structure": {"cell": {"a": 10.511}, "sites": [["Rb", "8c", 0.25, 0.25, 0.25], ["Cd", "6b", 0, 0.5, 0.5], ["Sn", "2a", 0, 0, 0], ["Cl", "12d", 0.25, 0, 0.5], ["Cl", "12e", 0.2578, 0, 0]], "relaxed_in": "r²SCAN+rVV10", "starting_structure": "a calculated one from the Alexandria database"}, "ground_state": {"method": "r²SCAN+rVV10", "program": "dft", "energy_above_hull_meV_per_atom": 35, "magnetic_order": "none"}, "notes_on_the_results": {"notes": ["By Löwdin's projections, Cl1's p orbital along the axis of Vzz holds 1.82 electrons, and the two across it 1.96 each on average; Cl2's p orbital along the axis of Vzz holds 1.74 electrons, and the two across it 1.95 each on average. These counts move charge from anions to cations, so they compare only between sites with like neighbours, and to about 0.03 electron. In our tests such counts followed large changes of a gradient, but not always those of about 10%."]}, "run_times": {"this_property": ["r²SCAN+rVV10 single point with electric field gradients (20 atoms, 4×4×4 k-mesh): 29 s on 4 vCPUs (Intel Xeon).", "r²SCAN+rVV10 single point (20 atoms, 4×4×4 k-mesh): 38 s on 4 vCPUs (Intel Xeon).", "Together these used 4.5 vCPU-minutes."]}}